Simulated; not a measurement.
{"formula": "Zr3RuGa3Ge2", "space_group": "P-62m", "property": "plasma frequency and Fermi velocity", "method": {"name": "r²SCAN", "program": "The DFT code and BoltzTraP2 26.3.1", "known_error": "In our tests on 28 metals, its plasma frequencies missed the measured ones by 13% in the median and were mostly too high, most of all in the magnets Fe and FeSn, at 1.7 and 2.6 times the measured."}, "notes": ["BoltzTraP2 interpolated the bands from 126 irreducible k-points. The sums over the Fermi surface are at 300 K, without spin–orbit coupling. The plasma frequency is Drude's, unscreened. All electrons are taken to have one mean free path λ, which isn't calculated. Correlations that make electrons heavier are left out."], "structure": {"cell": {"a": 6.683, "c": 4.029}, "sites": [["Zr", "3f", 0.4122, 0, 0], ["Ru", "1a", 0, 0, 0], ["Ga", "3g", 0.762, 0, 0.5], ["Ge", "2d", "1/3", "2/3", 0.5]], "relaxed_in": "r²SCAN", "starting_structure": "a calculated one from the Alexandria database"}, "values": {"plasma_frequency_eV": 3.08, "rms_fermi_velocity_1e5_m_per_s": 3.3, "resistivity_times_mean_free_path_1e-16_ohm_m2": 20.2, "lowest_plasma_frequency_eV": 3.07, "highest_plasma_frequency_eV": 3.09, "resistivity_times_mean_free_path_along_best_axis_1e-16_ohm_m2": 14.1, "resistivity_times_mean_free_path_along_worst_axis_1e-16_ohm_m2": 25.9}, "ground_state": {"method": "r²SCAN", "program": "dft", "energy_above_hull_meV_per_atom": 86, "magnetic_order": "none"}, "notes_on_the_results": {"notes": ["The plasma frequency is 3.09 eV in the ab plane and 3.07 along c, with a root mean square of 3.08. On their own k-mesh, these sums have 0.58 states per eV and atom at the Fermi level.", "The resistivity times λ is 25.9 × 10⁻¹⁶ Ω m² in the ab plane and 14.1 along c, with a harmonic mean of 20.2."]}, "run_times": {"this_property": ["r²SCAN single point with band energies, 2 runs (9 atoms, 360 k-points): 31 s (bands at 56 k-points) and 35 s (bands at 126 k-points) on 4 vCPUs (Intel Xeon).", "r²SCAN single point with band energies (9 atoms, 360 k-points, bands at 320 k-points): 21 s on 16 vCPUs (AMD EPYC).", "BoltzTraP2, band interpolation and Boltzmann transport, 2 runs (9 atoms, 4 bands): 4 s (56 irreducible k-points) and 5 s (126 irreducible k-points) on 4 vCPUs (AMD EPYC).", "Together these used 11 vCPU-minutes."]}}